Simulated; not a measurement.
{"formula": "HgCrF5", "space_group": "C2/c", "property": "Bader charges", "method": {"name": "r²SCAN+U (U = 1 eV on Cr), with Bader's analysis of the density", "program": "our DFT code", "known_error": "In our tests on over 100 crystals, our DFT code's and VASP's mean charges of an element differed by 0.01 e in the median, and by about 0.3 e at most, in perchlorates, where our DFT code's match a calculation with all the electrons."}, "notes": ["A Bader charge is not an oxidation state: in a salt it's usually smaller, and in an alloy it also counts how the atoms share the space.", "Our own script averages the atoms' charges, and gives any maximum of the density on a bond between two like atoms of a non-metal or metalloid to those atoms.", "The values leave out spin–orbit coupling.", "The remaining notes are on the crystal's structure and ground state.", "In our tests on five chlorides and bromides, the gap in r²SCAN with a U was up to 1.5 eV too narrow. We have tested no fluoride, whose gap may be several eV too narrow.", "r²SCAN+U can choose the wrong magnetic order, or give one to a crystal that really has none."], "structure": {"cell": {"a": 8.637, "b": 6.503, "c": 7.605, "beta": 113}, "sites": [["Hg", "4e", 0, 0.468, 0.25], ["Cr", "4a", 0, 0, 0], ["F", "4e", 0, 0.0547, 0.25], ["F", "8f", 0.0517, 0.2847, 0.9939], ["F", "8f", 0.2297, 0.0743, 0.6153]], "relaxed_in": "r²SCAN+U (U = 1 eV on Cr)", "starting_structure": "a calculated one, made by putting other elements into a structure from the Materials Project or the Crystallography Open Database and relaxing it with the learned potential PET-OMat"}, "values": {"mean_charges_e": {"Hg": 1.42, "Cr": 2.09, "F": -0.7}, "mean_basin_volumes_Å3": {"Hg": 18.2, "Cr": 7.5, "F": 14.5}}, "ground_state": {"method": "r²SCAN+U", "program": "our DFT code", "energy_above_hull_meV_per_atom": 32, "magnetic_order": "antiferromagnetic"}, "run_times": {"this_property": ["Our DFT code, r²SCAN+U single point with Bader charges (14 atoms, 196 k-points, spin-polarised): 45 s on 16 vCPUs (Intel Xeon)."]}}